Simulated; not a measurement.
{"material": "amorphous La₀.₆Al₀.₄O₁.₅ on monolayer MoS₂", "family": "amorphous insulators on monolayer channels", "design": {"channel": "MoS2", "host": "La", "guest": "Al", "share": 0.4, "nitrogen": 0}, "what": "one periodic stack of amorphous La₀.₆Al₀.₄O₁.₅ and monolayer MoS₂, with two interfaces", "formula": "Al18La26Mo12H8O70S24", "method": "A stack is periodic, with one perfect trigonal prismatic sheet of 12 formula units between the two faces of a film of the insulator. The film was melted and quenched alone by the learned potential PET-MAD, with every mass set to 25 u, and four hydrogens on each face, which extra anions balance (two H₂O in an oxide). Restraints kept it within 21 Å, the anions apart, and each hydrogen on an anion near its face. That potential, with D3's dispersion, laid the sheet on the film and set the stack's height. Then r²SCAN+rVV10 relaxed its atoms for up to about eight steps at Γ, and r²SCAN at one other k-point lined up the sheet and the film's middle by the potentials at their atoms. The insulator's edges are medians over 6 cells of the glass alone, which PET-MAD quenched and r²SCAN relaxed. They are from PBE0 with 1/ε∞ of exact exchange, in one snapshot of PET-MAD's zero-point and 300 K vibrations. The sheet is cut from the 2H crystal, as r²SCAN+rVV10 relaxes that. Its edges are the free sheet's in HSE06, each moved as spin–orbit coupling moves r²SCAN's. The code is our DFT code, but for the crystal, the spin–orbit shifts and the glass's ε∞, which are VASP's.", "check_against_measurements": {"summary": "This method failed its check, against 20 barriers for holes by photoemission on MoS₂ and WS₂ of one or more layers. A change of insulator was 1.31 eV off (root mean square), where 0.5 was allowed and predicting no change gives 1.28. The values were 1.0 eV off, and the worst, one each of TiO₂ and ZnO, 2.5 eV. Three changes of channel on silica were 0.95 eV off, against 0.57. Six conduction edges by internal photoemission were from 0.4 eV too low to 1.4 eV too high. These figures are from before hydrogen was tethered to the anions in the melt. The channel's gap, which the barrier for electrons subtracts, is unchecked, as are the density, the permittivity and the bonds.", "properties": {}}, "caveats": ["The barriers rest on the dipoles of the film's faces, which the potential and the assumed amount of hydrogen set, and the standard errors leave that out. The potential feels no long-range field, and nothing keeps a film unpolarised. So a stack's barriers are for the film's middle, between faces whose own can differ by 2 eV. An insulator that is grown on a sheet may meet it quite differently, and its screening of the sheet's gap isn't included.", "A stack has a gap if r²SCAN gives it over 0.3 eV at its one k-point. The others are averaged in, and the mean is unsound if they are the majority.", "By our own rule, a cell is partly crystallised if its cations' strongest Bragg peak is over half a perfect crystal's. Glassy ones have 0.15 to 0.4 of it, and some lie between.", "The hybrid's gaps of these glasses can miss those of real films by about 2 eV either way. Silica's is 9.9 eV against a measured 8.9 (Afanas'ev and Stesmans, 2000).", "The quick quench leaves defects in some films, such as molecules of water, or silicon with under four anions."], "this_stack": {"electron_barrier_ev": 3.452, "hole_barrier_ev": 0.428, "r2scan_gap_at_one_k_point_ev": 1.205}, "mean_of_all_stacks": {"electron_barrier_ev": 3.421, "hole_barrier_ev": 0.458, "percent_with_a_gap": 100.0}, "partly_crystallised": false, "strongest_bragg_peak_of_the_cations": 0.209, "closest_pair_across_without_hydrogen": {"atoms": "S–O", "angstrom": 2.84}, "hydrogens_on_no_anion": 0, "oxygens_with_two_or_more_hydrogens": 0, "quench_ps": 15.0, "structure_from_learned_potential": {"lattice_angstrom": [[11.0, 0.0, 0.0], [-5.5, 9.526, 0.0], [0.0, 0.0, 24.18]], "sites_fractional": [["Mo", 0.1772, 0.6478, 0.0715], ["S", 0.8414, 0.3118, 0.0105], ["S", 0.8431, 0.3172, 0.1396], ["Mo", 0.3394, 0.9783, 0.0742], ["S", 0.0085, 0.6465, 0.0072], ["S", 0.0124, 0.651, 0.1339], ["Mo", 0.175, 0.1475, 0.075], ["S", 0.8398, 0.8141, 0.0086], ["S", 0.8426, 0.811, 0.1354], ["Mo", 0.3414, 0.4808, 0.0749], ["S", 0.0093, 0.1487, 0.0102], ["S", 0.0084, 0.148, 0.139], ["Mo", 0.5087, 0.8139, 0.0741], ["S", 0.1747, 0.4778, 0.0098], ["S", 0.175, 0.4839, 0.1382], ["Mo", 0.5076, 0.3146, 0.0756], ["S", 0.1787, 0.9851, 0.0087], ["S", 0.1726, 0.9777, 0.1381], ["Mo", 0.6721, 0.6451, 0.0732], ["S", 0.3414, 0.3139, 0.0112], ["S", 0.3413, 0.315, 0.1401], ["Mo", 0.8419, 0.9819, 0.0739], ["S", 0.5057, 0.6461, 0.0097], ["S", 0.509, 0.6482, 0.1384], ["Mo", 0.6771, 0.1462, 0.076], ["S", 0.3445, 0.816, 0.0087], ["S", 0.34, 0.8118, 0.1372], ["Mo", 0.842, 0.4804, 0.0735], ["S", 0.5105, 0.1461, 0.0136], ["S", 0.5059, 0.1456, 0.1387], ["Mo", 0.0112, 0.8158, 0.0711], ["S", 0.6729, 0.4774, 0.01], ["S", 0.6769, 0.4827, 0.1385], ["Mo", 0.0086, 0.314, 0.0749], ["S", 0.6751, 0.9815, 0.0102], ["S", 0.6754, 0.9781, 0.1397], ["La", 0.9003, 0.7062, 0.7221], ["O", 0.1187, 0.4286, 0.6587], ["O", 0.8637, 0.5813, 0.3585], ["Al", 0.4811, 0.5471, 0.5658], ["La", 0.9909, 0.0024, 0.4675], ["La", 0.2467, 0.1082, 0.8554], ["Al", 0.7417, 0.6634, 0.4964], ["O", 0.5939, 0.2366, 0.482], ["La", 0.6892, 0.375, 0.5685], ["La", 0.8733, 0.3256, 0.6817], ["O", 0.55, 0.4839, 0.6146], ["Al", 0.8599, 0.1221, 0.5622], ["O", 0.809, 0.0379, 0.4988], ["O", 0.9267, 0.1467, 0.708], ["O", 0.7543, 0.9936, 0.6115], ["O", 0.4859, 0.955, 0.5134], ["La", 0.4457, 0.5762, 0.8151], ["O", 0.9723, 0.2824, 0.2919], ["La", 0.0385, 0.7511, 0.5741], ["O", 0.4877, 0.8518, 0.6813], ["O", 0.6214, 0.1268, 0.256], ["La", 0.5424, 0.2554, 0.7276], ["O", 0.2015, 0.4351, 0.7766], ["O", 0.2309, 0.7036, 0.5814], ["Al", 0.5864, 0.575, 0.6788], ["O", 0.292, 0.2456, 0.497], ["O", 0.6731, 0.5064, 0.7168], ["La", 0.3979, 0.346, 0.3076], ["O", 0.1759, 0.0716, 0.7611], ["La", 0.0978, 0.4129, 0.386], ["O", 0.1571, 0.0105, 0.401], ["O", 0.4022, 0.7663, 0.7963], ["La", 0.1573, 0.258, 0.7103], ["O", 0.3747, 0.0936, 0.3185], ["O", 0.0884, 0.5619, 0.8437], ["O", 0.2405, 0.203, 0.6246], ["La", 0.1516, 0.7057, 0.2546], ["O", 0.4497, 0.3462, 0.808], ["O", 0.9014, 0.9418, 0.2524], ["O", 0.0347, 0.9998, 0.8851], ["O", 0.8027, 0.2915, 0.3804], ["O", 0.6989, 0.1718, 0.7501], ["O", 0.6309, 0.5437, 0.8831], ["O", 0.2638, 0.8758, 0.8632], ["O", 0.5373, 0.725, 0.5702], ["Al", 0.1911, 0.0113, 0.3309], ["Al", 0.7101, 0.8223, 0.3977], ["La", 0.0658, 0.7226, 0.4111], ["O", 0.2135, 0.3876, 0.8809], ["O", 0.7184, 0.3577, 0.8337], ["La", 0.3392, 0.0451, 0.4752], ["La", 0.0778, 0.4605, 0.5629], ["Al", 0.099, 0.4082, 0.8349], ["La", 0.7832, 0.0358, 0.3013], ["O", 0.8147, 0.7871, 0.5497], ["O", 0.8155, 0.5548, 0.4975], ["Al", 0.7103, 0.8195, 0.5964], ["La", 0.3609, 0.7141, 0.4941], ["O", 0.0872, 0.8382, 0.307], ["O", 0.3094, 0.498, 0.4376], ["Al", 0.3929, 0.4058, 0.4573], ["O", 0.908, 0.5261, 0.6137], ["Al", 0.4744, 0.0169, 0.302], ["O", 0.6319, 0.4423, 0.2937], ["O", 0.4766, 0.2374, 0.9036], ["O", 0.3824, 0.8461, 0.2766], ["O", 0.606, 0.7716, 0.8757], ["O", 0.1423, 0.6073, 0.3404], ["O", 0.0924, 0.5468, 0.4653], ["O", 0.8407, 0.0036, 0.3891], ["O", 0.5523, 0.5291, 0.4998], ["O", 0.6055, 0.0348, 0.8509], ["O", 0.7987, 0.755, 0.434], ["La", 0.818, 0.6944, 0.2887], ["La", 0.4854, 0.9777, 0.6091], ["Al", 0.2236, 0.267, 0.5604], ["O", 0.798, 0.8153, 0.7738], ["O", 0.6247, 0.2242, 0.643], ["Al", 0.1302, 0.7356, 0.8269], ["La", 0.6628, 0.0681, 0.4436], ["O", 0.0673, 0.8896, 0.6516], ["La", 0.2834, 0.6543, 0.705], ["Al", 0.7292, 0.1943, 0.8216], ["O", 0.0833, 0.8627, 0.4911], ["O", 0.4583, 0.3591, 0.4003], ["La", 0.6934, 0.4142, 0.4161], ["Al", 0.9045, 0.4845, 0.8171], ["O", 0.7166, 0.7516, 0.6622], ["La", 0.4089, 0.7183, 0.3515], ["O", 0.3024, 0.4804, 0.3215], ["O", 0.4452, 0.5671, 0.7154], ["O", 0.9151, 0.5779, 0.2429], ["O", 0.5623, 0.8005, 0.4319], ["Al", 0.4295, 0.9267, 0.8267], ["La", 0.7158, 0.9418, 0.7219], ["Al", 0.2262, 0.0382, 0.6305], ["O", 0.3002, 0.4523, 0.559], ["O", 0.6603, 0.7705, 0.3287], ["O", 0.9206, 0.4982, 0.7452], ["La", 0.8019, 0.3772, 0.2883], ["O", 0.4047, 0.0486, 0.7859], ["O", 0.1597, 0.7897, 0.7545], ["O", 0.2878, 0.0039, 0.5697], ["O", 0.3098, 0.8305, 0.4226], ["O", 0.5806, 0.9968, 0.3506], ["O", 0.8436, 0.2703, 0.5701], ["O", 0.1567, 0.1341, 0.2954], ["O", 0.0437, 0.1965, 0.5508], ["Al", 0.5757, 0.3732, 0.8572], ["La", 0.84, 0.8092, 0.8663], ["Al", 0.2547, 0.9728, 0.7418], ["O", 0.9142, 0.3044, 0.8318], ["O", 0.9404, 0.6692, 0.8295], ["O", 0.346, 0.0431, 0.6798], ["H", 0.5967, 0.122, 0.2173], ["H", 0.072, 0.0797, 0.2732], ["H", 0.052, 0.2995, 0.2697], ["H", 0.918, 0.9492, 0.2131], ["H", 0.6032, 0.5481, 0.9205], ["H", 0.6026, 0.8583, 0.8738], ["H", 0.2018, 0.3906, 0.9203], ["H", 0.5156, 0.2025, 0.9309]]}, "structure_after_r2scan": {"lattice_angstrom": [[11.0, 0.0, 0.0], [-5.5, 9.526, 0.0], [0.0, 0.0, 24.18]], "sites_fractional": [["Mo", 0.1872, 0.6031, 0.0675], ["S", 0.8525, 0.2688, 0.0047], ["S", 0.852, 0.2695, 0.1347], ["Mo", 0.3513, 0.9339, 0.0687], ["S", 0.0185, 0.6016, 0.0033], ["S", 0.0222, 0.6033, 0.1318], ["Mo", 0.1858, 0.1022, 0.0694], ["S", 0.8509, 0.7681, 0.0046], ["S", 0.8536, 0.7686, 0.1334], ["Mo", 0.352, 0.4352, 0.0705], ["S", 0.0193, 0.1038, 0.0049], ["S", 0.02, 0.1033, 0.1335], ["Mo", 0.5197, 0.7694, 0.0693], ["S", 0.1862, 0.4345, 0.0052], ["S", 0.1855, 0.4378, 0.1342], ["Mo", 0.5189, 0.2692, 0.0694], ["S", 0.1865, 0.9369, 0.0038], ["S", 0.1851, 0.9341, 0.1337], ["Mo", 0.6855, 0.6007, 0.0699], ["S", 0.3519, 0.27, 0.0051], ["S", 0.3523, 0.2684, 0.1348], ["Mo", 0.8522, 0.936, 0.0691], ["S", 0.518, 0.601, 0.0058], ["S", 0.5197, 0.6029, 0.1347], ["Mo", 0.6863, 0.1022, 0.0696], ["S", 0.3548, 0.7701, 0.0032], ["S", 0.3514, 0.7678, 0.1333], ["Mo", 0.8524, 0.4355, 0.0694], ["S", 0.5195, 0.1019, 0.0055], ["S", 0.5171, 0.1007, 0.1327], ["Mo", 0.0197, 0.7692, 0.0682], ["S", 0.6856, 0.4343, 0.0052], ["S", 0.6862, 0.4345, 0.1347], ["Mo", 0.0188, 0.2697, 0.0701], ["S", 0.6857, 0.9366, 0.0046], ["S", 0.6858, 0.9357, 0.1342], ["La", 0.8978, 0.7024, 0.7196], ["O", 0.1157, 0.4398, 0.6636], ["O", 0.85, 0.5902, 0.3555], ["Al", 0.4759, 0.5635, 0.5658], ["La", 0.9854, 0.0255, 0.468], ["La", 0.2524, 0.1287, 0.8594], ["Al", 0.736, 0.6855, 0.4977], ["O", 0.597, 0.2562, 0.4881], ["La", 0.6912, 0.394, 0.5748], ["La", 0.8686, 0.3265, 0.685], ["O", 0.5491, 0.4989, 0.6123], ["Al", 0.8587, 0.1412, 0.5651], ["O", 0.8068, 0.0715, 0.4994], ["O", 0.9249, 0.153, 0.7133], ["O", 0.7475, 0.011, 0.613], ["O", 0.4745, 0.9681, 0.5135], ["La", 0.4868, 0.6071, 0.8079], ["O", 0.9676, 0.3094, 0.2909], ["La", 0.0326, 0.7696, 0.573], ["O", 0.4803, 0.8606, 0.6804], ["O", 0.6186, 0.1518, 0.256], ["La", 0.5401, 0.263, 0.731], ["O", 0.2202, 0.4575, 0.7805], ["O", 0.2255, 0.7203, 0.5827], ["Al", 0.5874, 0.5883, 0.6761], ["O", 0.292, 0.2638, 0.5003], ["O", 0.6657, 0.5135, 0.7159], ["La", 0.3937, 0.3655, 0.3108], ["O", 0.1698, 0.0763, 0.7689], ["La", 0.0868, 0.4323, 0.3888], ["O", 0.1543, 0.0417, 0.4], ["O", 0.4459, 0.8011, 0.7965], ["La", 0.1549, 0.269, 0.7149], ["O", 0.3654, 0.1101, 0.3156], ["O", 0.095, 0.5689, 0.8468], ["O", 0.2365, 0.2161, 0.6293], ["La", 0.1406, 0.726, 0.2561], ["O", 0.4562, 0.363, 0.8153], ["O", 0.8743, 0.9515, 0.2471], ["O", 0.0438, 0.9903, 0.8949], ["O", 0.7964, 0.307, 0.3825], ["O", 0.6905, 0.171, 0.7548], ["O", 0.6515, 0.5524, 0.8908], ["O", 0.2752, 0.8762, 0.868], ["O", 0.533, 0.7412, 0.5712], ["Al", 0.1829, 0.033, 0.3299], ["Al", 0.7034, 0.8377, 0.3979], ["La", 0.0609, 0.7469, 0.4096], ["O", 0.1755, 0.3355, 0.8803], ["O", 0.7251, 0.3713, 0.8357], ["La", 0.3327, 0.0633, 0.4771], ["La", 0.0815, 0.4818, 0.568], ["Al", 0.105, 0.4146, 0.8358], ["La", 0.7838, 0.0627, 0.3039], ["O", 0.8132, 0.8176, 0.5477], ["O", 0.8127, 0.5797, 0.504], ["Al", 0.7065, 0.8384, 0.597], ["La", 0.3527, 0.7302, 0.4923], ["O", 0.0745, 0.8586, 0.3075], ["O", 0.2972, 0.5042, 0.4388], ["Al", 0.3898, 0.4212, 0.4586], ["O", 0.9054, 0.5539, 0.6222], ["Al", 0.4682, 0.0359, 0.2999], ["O", 0.6202, 0.4694, 0.2828], ["O", 0.4946, 0.2299, 0.9046], ["O", 0.3766, 0.8672, 0.2719], ["O", 0.608, 0.7661, 0.8916], ["O", 0.1348, 0.6275, 0.3395], ["O", 0.0846, 0.569, 0.4648], ["O", 0.8331, 0.0196, 0.3909], ["O", 0.5465, 0.5503, 0.4993], ["O", 0.6055, 0.0629, 0.8622], ["O", 0.7925, 0.7686, 0.4333], ["La", 0.8019, 0.7108, 0.2871], ["La", 0.4756, 0.9876, 0.6091], ["Al", 0.2207, 0.2796, 0.5643], ["O", 0.7482, 0.7884, 0.78], ["O", 0.6194, 0.2323, 0.6464], ["Al", 0.1351, 0.7437, 0.8318], ["La", 0.6519, 0.0828, 0.4437], ["O", 0.0614, 0.8972, 0.6552], ["La", 0.2801, 0.663, 0.7078], ["Al", 0.7321, 0.2075, 0.8249], ["O", 0.0817, 0.8856, 0.4898], ["O", 0.4628, 0.3772, 0.4031], ["La", 0.6974, 0.4356, 0.4242], ["Al", 0.911, 0.4931, 0.8193], ["O", 0.7181, 0.7653, 0.6612], ["La", 0.4042, 0.7377, 0.3489], ["O", 0.2984, 0.5012, 0.3204], ["O", 0.4466, 0.582, 0.7117], ["O", 0.9058, 0.5976, 0.2375], ["O", 0.5543, 0.8146, 0.4314], ["Al", 0.4397, 0.9421, 0.8307], ["La", 0.699, 0.9439, 0.7238], ["Al", 0.2192, 0.0488, 0.6352], ["O", 0.2945, 0.465, 0.5629], ["O", 0.6537, 0.7895, 0.3288], ["O", 0.9233, 0.5083, 0.7471], ["La", 0.7939, 0.4019, 0.2914], ["O", 0.4025, 0.0603, 0.7919], ["O", 0.1653, 0.7984, 0.7595], ["O", 0.278, 0.0174, 0.5731], ["O", 0.3046, 0.8517, 0.421], ["O", 0.5731, 0.0134, 0.3484], ["O", 0.8522, 0.2936, 0.5791], ["O", 0.1483, 0.1524, 0.2913], ["O", 0.0403, 0.2025, 0.5538], ["Al", 0.583, 0.3822, 0.8628], ["La", 0.8446, 0.8126, 0.8671], ["Al", 0.2527, 0.9817, 0.7476], ["O", 0.9181, 0.3156, 0.8309], ["O", 0.9457, 0.6766, 0.8331], ["O", 0.339, 0.0555, 0.685], ["H", 0.5951, 0.1472, 0.2172], ["H", 0.0645, 0.0995, 0.269], ["H", 0.0573, 0.336, 0.2741], ["H", 0.913, 0.9729, 0.2103], ["H", 0.5983, 0.5802, 0.9144], ["H", 0.5975, 0.8484, 0.89], ["H", 0.1294, 0.3046, 0.9156], ["H", 0.5318, 0.1659, 0.8993]]}, "definitions": "The barrier for holes is the channel's valence edge less the insulator's, and that for electrons is the insulator's conduction edge less the channel's. By our own rule, the glass's valence edge passes over one filled level for every 20 anions, which in oxides usually puts it 0.2 to 0.7 eV under the highest, and with nitrogen can put it further. Its conduction edge passes over up to as many empty levels that are spread over fewer than ten atoms.", "run_times": ["r²SCAN and HSE06 on the channel in our DFT code, 2 runs (3 to 12 atoms): 8 to 30 s each on 16 vCPUs (AMD EPYC, Intel Xeon).", "melt, quench and vibrations of the glass with PET-MAD, 6 runs (100 atoms): 806 to 864 s each on 4 vCPUs (Intel Xeon).", "r²SCAN relaxation of the glass in our DFT code, 6 runs (100 atoms): 93 to 363 s each on 16 vCPUs (AMD EPYC, Intel Xeon).", "levels of the glass in our DFT code, once with HSE06 and twice with dielectric-dependent PBE0, 6 runs (100 atoms): 216 to 385 s each on 16 vCPUs (AMD EPYC).", "melt and quench of the film with PET-MAD, 16 runs (122 atoms): 1,519 to 2,433 s each on 4 vCPUs (AMD EPYC).", "relaxation of the sheet on the film with PET-MAD and D3, 16 runs (158 atoms): 473 to 673 s each on 4 vCPUs (AMD EPYC).", "r²SCAN+rVV10 relaxation of the stack in our DFT code, 16 runs (158 atoms): 81 to 330 s each on 16 vCPUs (AMD EPYC, Intel Xeon)."]}